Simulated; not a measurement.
{"material": "amorphous Ti₄₇La₂₀Al₁₈Nb₁₅ oxide", "nominal_atomic_percent": {"Al": 6.24, "La": 6.93, "Nb": 5.2, "O": 65.34, "Ti": 16.29}, "how_its_cells_were_made": "The learned potential PET-MAD-S 1.6 cooled 6 melts of about 98 atoms (starting temperature 2800 to 3500 K) at 61 to 77 K/ps, with its pressure corrected to DFT's, to 45% of their starting temperature, and then to 300 K in a few ps. VASP, in r²SCAN+rVV10 without spin, then relaxed each glass's atoms and volume at 0 K. Springs kept the hot anions from pairing. So fast a quench leaves more disorder than a real glass has, and the composition may really crystallise or unmix.", "cell": "Number 2 of 6. One cell's values scatter about the glass's.", "atoms_in_the_cell": {"Al": 6, "La": 7, "Nb": 5, "O": 64, "Ti": 16}, "structure": {"method": "A learned potential's quench, last relaxed in r²SCAN+rVV10 by our DFT code.", "cubic_cell_side_angstrom": 10.677, "positions_angstrom": {"Al": [[3.59, 0.76, 6.18], [4.12, 8.9, 4.35], [9.29, 8.55, 9.78], [10.32, 3.44, 0.45], [7.49, 3.37, 9.18], [3.32, 6.28, 5.89]], "La": [[5.45, 1.32, 2.3], [5.31, 5.47, 3.6], [7.81, 8.51, 2.31], [0.95, 9.36, 4.43], [1.43, 10.35, 9.05], [7.27, 3.05, 5.66], [2.49, 4.84, 0.2]], "Nb": [[10.65, 6.74, 1.73], [4.02, 1.9, 9.43], [7.94, 4.35, 1.8], [9.13, 1.67, 2.94], [7.03, 8.04, 7.89]], "O": [[5.43, 7.99, 9.05], [8.84, 10.63, 2.21], [7.79, 7.49, 9.69], [7.68, 1.53, 9.43], [1.58, 6.59, 5.99], [3.04, 4.81, 4.97], [6.28, 9.51, 6.96], [3.62, 3.65, 8.75], [1.97, 6.34, 8.95], [2.52, 1.85, 5.29], [8.75, 6.03, 1.95], [6.47, 4.96, 9.05], [8.33, 9.52, 5.02], [8.52, 3.88, 10.58], [4.34, 7.27, 4.89], [8.53, 9.24, 8.12], [1.3, 3.1, 1.21], [7.93, 0.76, 6.72], [4.33, 10.08, 1.29], [9.72, 8.13, 0.8], [5.4, 1.01, 6.15], [6.92, 10.21, 0.54], [0.15, 0.3, 6.24], [7.61, 2.18, 1.67], [8.53, 3.55, 7.73], [1.74, 7.32, 1.07], [5.64, 9.71, 3.91], [4.31, 6.11, 10.16], [5.01, 2.4, 0.21], [5.96, 2.63, 8.12], [9.74, 5.55, 5.07], [7.36, 7.03, 4.06], [4.89, 2.96, 4.0], [6.27, 5.19, 1.2], [4.15, 6.23, 7.45], [10.23, 5.87, 7.95], [9.91, 7.9, 3.49], [9.59, 10.31, 10.04], [2.87, 8.75, 3.1], [3.5, 4.49, 2.36], [9.44, 2.25, 4.75], [9.65, 3.52, 2.31], [3.0, 1.63, 2.59], [10.22, 8.32, 6.21], [0.28, 3.36, 9.41], [1.38, 10.15, 1.07], [2.52, 1.37, 10.4], [2.4, 8.47, 7.68], [3.12, 0.89, 7.86], [10.06, 1.63, 0.86], [7.26, 1.17, 4.06], [0.15, 8.36, 8.96], [1.01, 6.07, 3.27], [5.6, 4.57, 6.2], [1.11, 3.48, 3.96], [0.55, 3.54, 6.43], [0.43, 0.99, 3.33], [5.27, 0.17, 9.22], [7.26, 4.16, 3.54], [5.82, 7.83, 0.99], [7.67, 6.9, 6.65], [3.19, 9.92, 5.41], [0.13, 5.26, 0.61], [3.29, 8.87, 10.11]], "Ti": [[5.34, 9.4, 10.65], [0.88, 5.17, 4.79], [10.27, 4.06, 7.93], [6.52, 0.81, 8.0], [5.05, 4.61, 7.88], [9.29, 10.0, 6.53], [8.88, 7.14, 5.03], [8.51, 0.69, 0.26], [3.13, 3.28, 3.7], [1.49, 1.38, 1.64], [3.41, 7.48, 8.79], [6.04, 6.39, 10.46], [0.68, 2.16, 5.19], [2.65, 8.93, 1.27], [0.77, 7.18, 7.72], [6.68, 10.52, 5.2]]}}, "density": {"method": "The volume that VASP's r²SCAN+rVV10 gave after the learned potential's quench.", "known_error": "It was 4% from the measured density (root mean square) in 45 oxide glasses and dense films.", "g_per_cm3": 4.62}, "thermal_conductivity": {"method": "Calculated by the harmonic theory of Allen and Feldman, in r²SCAN+rVV10 without spin, by our plane-wave PAW DFT code. That relaxed the cell's atoms again at its volume, to 0.003 eV/Å, and found its force constants by perturbation theory, at 500 eV and Γ. They were interpolated to 4×4×4 wavevectors, with the long-ranged forces of the Born charges. A mode's diffusivity sums its couplings to the others by the heat flux, and we gave that sum's delta function a Gaussian's standard deviation of 1.2 meV, which is four spacings of the lower half of the modes. The modes have Bose–Einstein statistics, and the structure is frozen at every temperature. Anharmonicity, the long free paths of sound waves, any electrons' heat and a film's interfaces are left out.", "known_error": "It usually reads low, and it failed its check on films. For about 55 bulk oxide glasses at room temperature, it gave a median 0.8 of the measured value, and 0.65 to 1.1 for eight in ten. About a quarter of those were measured as diffusivities, which we multiplied by our own heat capacities. For 19 oxide and nitride films the median was 0.8 too, but that range was 0.5 to 1.6, and it predicted the changes between one laboratory's films no better than assuming none. In–Zn and In–Ga–Zn oxides read 0.45 to 0.75, and no oxide of Hf or Zr could be checked. Other temperatures are nearly unchecked, and the cold values can be much lower still, as Si₃N₄'s was at 100 K.", "at_300_k_w_per_m_k": 0.894, "along_x_y_and_z_at_300_k_w_per_m_k": [0.854, 0.88, 0.949], "by_temperature_w_per_m_k": {"100 K": 0.393, "150 K": 0.582, "200 K": 0.721, "250 K": 0.822, "300 K": 0.894, "400 K": 0.986, "500 K": 1.04, "600 K": 1.07}}, "dielectric_response": {"method": "Perturbation theory in r²SCAN+rVV10 by our DFT code, on a shifted 2×2×2 mesh, with the ions' part from the harmonic modes at Γ. One soft mode can dominate that part in a cell.", "known_error": "These weren't themselves checked against measurements. In 356 oxide cells both constants were a median 2% above those of a method in VASP, whose static constant erred by about 25% against measured oxides. That one was 1.6 to 1.8 times too high for five of nine films with much La or Zr, and only 0.4 to 0.6 of the four highest measured constants, those of Nb₂O₅, SrTa₂O₆, LaLuO₃ and a bismuth borate.", "electronic_dielectric_constant": 4.62, "static_dielectric_constant": 23.3, "mean_born_charges_e": {"Al": 3.2, "La": 4.41, "Nb": 5.8, "O": -2.45, "Ti": 4.86}}, "run_times": ["r²SCAN+rVV10 relaxation, perturbation theory with a field and Allen–Feldman sums in our DFT code (98 atoms): 508 s on 16 vCPUs (AMD EPYC)."]}